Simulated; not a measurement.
{"formula": "TlPu2O6", "space_group": "P-31m", "property": "relaxed structure and formation energy", "method": {"name": "r²SCAN", "program": "dft", "known_error": "On compounds of Pa to Cm in our tests, with or without rVV10, it missed over 50 measured formation enthalpies by 0.07 to 0.08 eV per atom and 147 volumes by 2.2% on average."}, "notes": ["DFT took every step of the relaxation. No distortion of lower symmetry was looked for, except any that an order of spins or orbitals brings, so the crystal may be unstable against one.", "The values with spin–orbit coupling rest on a further run, with no atom moved and the spins started along c. All the others leave it out. With Pa to Cm we haven't tested the coupling's effect on the formation energy against measurement, and it can differ much between functionals and between programs.", "The hull is built from a list of measured and predicted phases of these elements, in the same method. Most of those were relaxed by a learned potential and then loosely by DFT, which in a few left the potential's cell as it was.", "In our tests the cohesive energies of Th to Cm missed by up to 1 eV per atom.", "Without spin–orbit coupling, which lowers free atoms of Tl, Pb, Bi and Po, the cohesive energy is too high.", "The density takes Pu's mass number as 244.", "The formation energy is relative to hcp Tl, distorted δ-Pu (not its usual form, antiferromagnetic in r²SCAN, unlike the real metal) and O₂ molecules.", "Our list of phases has no other structure of this formula, so none was compared.", "A partly filled 5f shell has several states in r²SCAN, and a calculation can end in one that is up to 0.1 eV per atom above the lowest, with another gap and another ranking of the magnetic orders.", "The moments on plutonium are the spins alone, without the orbital moment, which opposes the spin and is usually as large or larger. The real moments on plutonium, and their order, may be quite different, or they may vanish.", "Plutonium has no stable isotope, so this crystal is radioactive.", "r²SCAN can choose the wrong magnetic order, or give one to a crystal that really has none."], "caution": "Some of these results are doubtful; see the notes after them.", "values": {"formation_energy_eV_per_atom": -2.376, "energy_above_hull_meV_per_atom": 230, "cohesive_energy_eV_per_atom": 5.22, "band_gap_eV": 0.17, "gap_is_direct": false, "least_direct_gap_eV": 0.44, "density_g_per_cm3": 9.9, "volume_Å3_per_atom": 14.69, "magnetic_order": "ferromagnetic", "kind_of_order_is_decided_in_this_method": false, "net_moment_μB_per_formula_unit": 7.0, "formation_energy_with_spin_orbit_eV_per_atom": -2.417, "band_gap_with_spin_orbit_eV": 0.19, "dimensions_of_bonding": 3, "is_polar": false, "nearest_neighbours_Å": {"Pu–O": 2.18, "Tl–O": 2.33}, "neighbours": {"Tl": "6 O at 2.33 Å [TlO₆ octahedron, angles 84 to 96°]", "Pu": "6 O at 2.18 Å [PuO₆ octahedron, angles 79 to 99°]", "O": "2 Pu at 2.18 Å and 1 Tl at 2.33 Å"}, "shortest_distances_of_other_pairs_Å": {"Pu–Pu": 3.36}, "lowest_mixture_of_other_formulas": [{"formula": "PuO2", "space_group": "Fm-3m", "share_of_atoms": 0.667, "formation_energy_eV_per_atom": -3.581, "structure_is_from": "the Materials Project"}, {"formula": "Tl2O3", "space_group": "Ia-3", "share_of_atoms": 0.278, "formation_energy_eV_per_atom": -0.783, "structure_is_from": "the Materials Project"}, {"formula": "O2", "space_group": "C2/m", "share_of_atoms": 0.056, "formation_energy_eV_per_atom": -0.028, "structure_is_from": "the Materials Project"}], "energy_above_that_mixture_meV_per_atom": 230, "lower_form_from_a_second_start": {"space_group": "C2", "cell": {"a": 5.86, "b": 10.136, "c": 5.627, "beta": 90.26}, "sites": [["Tl", "2a", 0, 0, 0], ["Pu", "2b", 0, 0.3245, 0.5], ["Pu", "2b", 0, 0.658, 0.5], ["O", "4c", 0.1162, 0.5008, 0.3131], ["O", "4c", 0.1787, 0.7947, 0.3131], ["O", "4c", 0.1858, 0.1886, 0.3053]]}}, "structure": {"cell": {"a": 5.823, "c": 4.503}, "sites": [["Tl", "1a", 0, 0, 0], ["Pu", "2d", "1/3", "2/3", 0.5], ["O", "6k", 0.3431, 0, 0.2681]], "relaxed_in": "r²SCAN", "before_relaxation": {"source": "a calculated one from the Open Quantum Materials Database", "space_group": "P-31m", "cell": {"a": 5.862, "c": 4.54}, "sites": [["Tl", "1a", 0, 0, 0], ["Pu", "2d", "1/3", "2/3", 0.5], ["O", "6k", 0.3408, 0, 0.2617]]}}, "notes_on_the_results": {"notes": ["Through its 6 O, Tl shares corners with 12 Pu. Through its 6 O, Pu shares edges with 3 Pu, and corners with 6 Tl.", "Started from a learned potential's guess instead, DFT relaxes the crystal into another form, with space group C2 and 18.57 Å³ per atom, which is 15 meV per atom lower, and which the energy above the hull doesn't count. That form is ferromagnetic, with moments of up to 2.73 μB within atomic spheres.", "Neighbours in that form: Tl has 6 O (2 at 2.79, 2 at 2.86 and 2 at 2.92 Å) [TlO₆ octahedron, angles 85 to 95°]. Pu1 has 6 O (2 at 2.07, 2 at 2.17 and 2 at 2.18 Å) [PuO₆ octahedron, angles 70 to 99°]. Pu2 has 6 O (4 at 2.03 and 2 at 2.16 Å) [PuO₆ octahedron, angles 74 to 98°]. O1 has 2 Pu at 2.03 and 2.18 Å (107° apart) and 1 Tl at 2.86 Å. O2 has 2 Pu at 2.03 and 2.17 Å (107° apart) and 1 Tl at 2.92 Å. O3 has 2 Pu at 2.07 and 2.16 Å (106° apart) and 1 Tl at 2.79 Å. The shortest Pu–Pu distance is 3.38 Å.", "The other values and the later notes are of the crystal, and not of that form.", "The magnetic order is undecided, since an order that lay near or below parallel spins in rougher runs has no final run on this structure.", "The gap depends on the magnetic order: on the k-points of the final runs in r²SCAN, an order with opposed spins at +6.7 meV per Pu has a gap about 0.8 eV wider than the given order's.", "A distortion to a lower symmetry shifts atoms by up to 0.03 Å, which is averaged out in the structure that is given. Before that averaging, half of Pu has 6 O at 2.20 Å and half has 6 O at 2.16 Å.", "The band gap is indirect, from a point near k = (0.44, −0.22, 0.39) to Γ. Both edges of the gap belong to the majority spin. The least direct gap within one spin lies at Γ. r²SCAN puts the filled 5f levels of plutonium too high and the empty ones too low, so the real gap may be much wider than r²SCAN's, as it was by 1.5 to 2 eV in our tests of three dioxides. Here k is in the reciprocal axes of the conventional cell.", "Spin–orbit coupling changes the gap by at most a third, and on average narrows the direct gaps by under a third of the least one, so the bands are taken not to be inverted by it."]}, "run_times": {"relaxation_and_ground_state": ["The learned potential PET-OMat, first guess at the structure, which DFT may not use (9 atoms): 8 s on 4 vCPUs (AMD EPYC).", "r²SCAN single point, 27 runs: from 5 s (9 atoms, 150 k-points, light settings) to 50 s (9 atoms, 324 k-points, spin-polarised) on 4 vCPUs (AMD EPYC), summing to 10 min.", "r²SCAN single point, 43 runs (spin-polarised): from 11 s (18 atoms, 45 k-points, light settings) to 7.3 min (18 atoms, 120 k-points) on 16 vCPUs, summing to 34 min.", "r²SCAN relaxation, 18 runs (spin-polarised): from 13 s (9 atoms, 150 k-points, 4 steps) to 18 min (36 atoms, 45 k-points, 25 steps) on 16 vCPUs, summing to 66 min.", "r²SCAN relaxation, with its SCF unconverged (9 atoms, 175 k-points, spin-polarised): 34 s on 16 vCPUs (Intel Xeon).", "r²SCAN single point with band energies (9 atoms, 175 k-points, bands at 135 k-points, spin-polarised): 32 s on 16 vCPUs (Intel Xeon).", "r²SCAN single point with band energies, 2 runs (9 atoms, bands at 15 k-points, spin-polarised): 27 s (96 k-points) and 31 s (175 k-points) on 4 vCPUs (AMD EPYC).", "r²SCAN+SOC single point with band energies, 2 runs (9 atoms, 96 k-points): 39 s (bands at 15 k-points) and 3.3 min (with a search for the band edges over many further k-points) on 16 vCPUs.", "Together these used 29 vCPU-hours."]}}